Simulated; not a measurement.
{"formula": "Rh2Zn6Ga", "space_group": "C2/m", "property": "optical response and colour of a metal", "method": {"name": "r²SCAN", "program": "dft", "known_error": "In our tests on 21 metals, its reflectance near 633 nm missed the measured one by 4 percentage points in the median, but by 19 to 28 in copper, TiN and AuAl₂, and in an earlier test by 38 in VN."}, "notes": ["The spectrum is that of independent particles, without local fields or spin–orbit coupling. The free electrons' damping isn't calculated, but taken as 0.1 eV. The transitions between bands are smeared by 0.1 eV, and their lifetimes, which would smooth peaks and dips, are left out.", "A reflectance is a flat surface's at normal incidence, and the colour is that of its mirror reflection in daylight. They and ε are means over polarisations. The film is free-standing and has that mean ε, and the sunlight is AM1.5G. The sphere is far smaller than the wavelength, and a value for a range is a mean over photon energy.", "The lowest plasmon is taken as the first energy at which ε₁ rises through zero with an ε₂ under 2, or under 5 if that zero is sharp. The strongest peak of energy loss can lie far higher. Over 8 eV ε₁ often grazes zero, so the plasmon can be many eV wide, and another zero could have counted. Its energy hasn't been tested against measurement."], "values": {"unscreened_plasma_energy_of_free_electrons_eV": 5.9, "least_unscreened_plasma_energy_over_polarisations_eV": 4.96, "polarisation_of_plasmon_and_onset": "in the direction in which the crystal conducts best", "lowest_plasmon_eV": 15.06, "interband_onset_eV": null, "reflectance_percent": {"450 nm": 49, "550 nm": 51, "633 nm": 51, "650 nm": 52}, "permittivity_at_633_nm": {"ε1": 1.4, "ε2": 16}, "interband_ε2": {"0.5 eV": 63, "0.75 eV": 50, "1 eV": 25, "1.25 eV": 15, "1.5 eV": 12, "2 eV": 16, "3 eV": 14, "5 eV": 9.4}, "colour_CIELAB": {"L*": 77, "a*": -1, "b*": 1, "C*": 1}, "sunlight_absorbed_by_an_opaque_piece_percent": 38, "daylight_through_a_10_nm_film_percent": 26, "width_of_hyperbolic_range_eV": 0.0, "absorption_of_a_small_sphere_in_water_um2_per_um3": {"400 to 700 nm": 16, "700 to 1350 nm": 6.1}, "mean_interband_ε2_from_800_to_2500_nm": 31}, "structure": {"cell": {"a": 11.933, "b": 3.726, "c": 5.909, "beta": 109.67}, "sites": [["Rh", "4i", 0.4476, 0, 0.7002], ["Zn", "4i", 0.1053, 0, 0.648], ["Zn", "4i", 0.2279, 0, 0.3423], ["Zn", "4i", 0.3275, 0, 0.0017], ["Ga", "2a", 0, 0, 0]], "relaxed_in": "r²SCAN", "starting_structure": "a calculated one from the Alexandria database"}, "ground_state": {"method": "r²SCAN", "program": "dft", "energy_above_hull_meV_per_atom": 51, "magnetic_order": "none"}, "notes_on_the_results": {"notes": ["The free electrons' plasma energy is 5.90 eV (7.3 along b, 5.2 at 30° from a and 5.0 at 10° from c). The plasmon is given for light polarised in the direction in which the crystal conducts best. With the transitions between bands, the lowest plasmon lies at 15.06 eV, where that polarisation's ε₁ rises through zero and ε₂, with the free electrons' part, is 0.93.", "Up to 8 eV, the mean ε₂ of the transitions between bands has a local peak of 17 at 2.2 eV. For light polarised in the direction in which the crystal conducts best, the ε₂ of the transitions between bands is already over 1 at 0.3 eV, the lowest energy that is looked at, so no onset is given. A clear window, in which it stays under 1 just above the plasmon, is looked for only where the plasmon lies under 5 eV.", "At 633 nm, by axis, ε is −4.5 + 10i along b, 1.3 + 20i at 18° from c and 7.2 + 18i at 37° from a. Depending on the polarisation, the reflectance runs from 47 to 54%, a contrast of 6 points by the unrounded values.", "The absorption of a small sphere of it in water has no strong, clear peak between 0.5 and 5 eV, but rises to 57 μm² per μm³ by 5 eV. The sphere's plasmon needs ε₁ near −3.5 and a small ε₂.", "From 1.46 eV to 4.11 eV, ε₁ is negative for one polarisation and positive for another. But to count as hyperbolic it has to be larger in size than ε₂ in both, and no such range is 0.05 eV wide. Within that stretch it comes nearest at 1.88 eV, where ε is −6.0 + 9.6i along b and 7.1 + 16i at 39° from a."]}, "run_times": {"this_property": ["r²SCAN single point with independent-particle optics (9 atoms, 512 k-points, 256-point k-mesh for the optics, 111 bands, k·p interpolation between the k-points): 2.2 min on 4 vCPUs (AMD EPYC)."]}}